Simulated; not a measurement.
{"formula": "NaYbS2", "space_group": "R-3m", "property": "relaxed structure and ground state", "method": {"name": "optB86b-vdW", "program": "VASP 6.6.1", "in_general": "The crystal is relaxed with density functional theory in VASP, a plane-wave PAW code, using optB86b-vdW, a nonlocal van der Waals functional, with spin. DFT starts from a learned potential's guess (PET-MAD or PET-OMat) where that lies near the starting structure, and from the starting structure too where the guess goes far. A few collinear magnetic orders are tried wherever a moment survives, and the relaxation keeps the starting symmetry unless such an order lowers it. All this is at 0 K, for perfectly ordered crystals, without zero-point energy, spin–orbit coupling or a Hubbard U. VASP gives the energies, forces and stresses, and our own optimiser moves the atoms and the cell, with the stress corrected for the finite cutoff.", "caveats": ["The ground state's runs didn't search the filling of the open d or f shell, so a state of lower energy, perhaps with a gap, may have been missed."]}, "notes": ["Yb's 4f electrons are in the valence. Functionals often place such levels poorly, and we haven't tested optB86b-vdW on them."], "caution": "Some of these results are doubtful; see the notes after them.", "values": {"volume_Å3_per_atom": 21.83, "density_g_per_cm3": 4.95, "formation_energy_eV_per_atom": -1.679, "band_gap_eV": 0.0, "magnetic_order": "antiferromagnetic", "net_spin_moment_μB_per_formula_unit": 0.0, "largest_atomic_spin_moment_μB": 0.5}, "structure": {"cell": {"a": 3.921, "c": 19.677}, "sites": [["Na", "3a", 0, 0, 0], ["Yb", "3b", 0, 0, 0.5], ["S", "6c", 0, 0, 0.2426]], "relaxed_in": "optB86b-vdW", "starting_structure": "a measured one from the Crystallography Open Database", "before_relaxation": {"space_group": "R-3m", "cell": {"a": 3.901, "c": 19.736}, "sites": [["Na", "3a", 0, 0, 0], ["Yb", "3b", 0, 0, 0.5], ["S", "6c", 0, 0, 0.2428]]}}, "measured": ["Measured at 293 K: a = 3.901 Å and c = 19.736 Å (Schleid and Lissner, European Journal of Solid State and Inorganic Chemistry 30, 829, 1993; COD 4030532). The relaxed volume is 0.7% larger. In the measured cell, the relaxed fractional coordinates put every atom within 0.01 Å of its measured place."], "notes_on_the_results": {"notes": ["Relaxed NaYbS₂: space group R-3m, 4 atoms in the primitive cell, 21.83 Å³ per atom, 4.95 g/cm³", "Neighbours: Na has 6 S at 2.88 Å [NaS₆ octahedron, angles 86 to 94°]. Yb has 6 S at 2.71 Å [YbS₆ octahedron]. S has 3 Yb at 2.71 Å and 3 Na at 2.88 Å. The shortest Na–Na distance is 3.92 Å, Yb–Yb 3.92 Å and Na–Yb 3.99 Å.", "Formation energy: −1.679 eV per atom, from bcc Na (space group Im-3m), fcc Yb (space group Fm-3m) and orthorhombic S₈ (space group Fddd).", "Magnetism: undecided, since the lowest states are too close to rank with confidence. One has a net moment of 0.7 μB per formula unit, and the results here are for another, which is antiferromagnetic, with no net moment. Spins are parallel out to 6.79 Å, and opposed in all of the Yb–Yb pairs at 6.94 Å and in none at 7.84 Å. The spins form alternating (001) layers, 6.6 Å apart. The moments within atomic spheres, whose radii are about 0.4 of each atom's shortest bond and so grow with it, are Yb ±0.50, S ±0.08 μB.", "This is the lowest state found from 12 collinear starts. On the structure relaxed from parallel spins, rougher runs with fewer k-points give the states these energies in meV per Yb, by the share of Yb–Yb pairs that are opposed: this order (none at 3.92 Å, none at 6.79 Å and all at 6.94 Å), −3.3; parallel, 0; 2/3 at 3.92 Å, 2/3 at 6.79 Å and half at 6.94 Å, +9.3; 2/3 at 3.92 Å, 2/3 at 6.79 Å and 2/3 at 6.94 Å, +9.5. With the full k-points, and relaxed only where that promised a gain, this state lies 2.6 meV per Yb below parallel spins. Relaxing this order promised next to no gain, so its structure is the one to which the parallel start relaxed. The list leaves out further states, from +9.5 up.", "Band gap (optB86b-vdW): none, so it is a metal. The density of states at the Fermi level, averaged over about 0.1 eV, is 1.34 per eV per atom."]}, "run_times": {"this_calculation": ["VASP, optB86b-vdW single point, 15 runs: from 30 s (4 atoms, 49 k-points, spin-polarised, light settings) to 13 min (8 atoms, 675 k-points, spin-polarised) on 16 vCPUs, summing to 38 min.", "VASP, optB86b-vdW single point, 3 runs (16 atoms, 64 k-points, spin-polarised, light settings): 2.9 to 3.8 min each on 32 vCPUs (Intel Xeon), summing to 10 min.", "The learned potential PET-OMat, finite-difference Hessian to precondition DFT's relaxation, 3 runs (4 atoms): 7 to 11 s each on 4 vCPUs (Intel Xeon), summing to 29 s.", "VASP, optB86b-vdW relaxation, 3 runs (4 atoms, spin-polarised): from 3.6 min (242 k-points, 5 steps) to 10 min (1,372 k-points, 3 steps) on 16 vCPUs, summing to 20 min.", "VASP, optB86b-vdW single point with band energies (8 atoms, 675 k-points, bands at 88 k-points, spin-polarised): 10 min on 16 vCPUs (Intel Xeon).", "Together these used 24 vCPU-hours."]}}